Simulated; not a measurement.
{"formula": "Y2IrIn8", "space_group": "P4/mmm", "property": "surface energy and work function", "of": {"face": "(0 0 1)", "terminations": ["YIn, with 2 In at 2.23 Å beneath it as cut", "2 In, with YIn at 2.33 Å beneath it as cut"]}, "method": {"name": "r²SCAN on a slab", "program": "dft", "known_error": "In our r²SCAN tests, work functions were 0.2 eV too low on average and up to 0.7 (37 faces of 16 crystals), and five elements' mean surface energies within 21% of measurement; compounds' are untested."}, "notes": ["The surface stress is rough: in our test on one face of a metal, it went from 0.8 to 1.9 N/m with the mesh and the thickness.", "The cut breaks 18.7 In–In (3.28 Å) and 18.7 Y–In (3.28 Å) bonds per nm², for the two new faces together.", "The slab's two sides differ, so its energy and stress are their means, and any pair of numbers is in the order of the terminations.", "The slab is bare and stoichiometric. A learned potential (PET-OMat) chose its cut and starting positions, from which r²SCAN relaxed it, with its middle held. A reconstruction may have been missed, and no other thickness was tried.", "The values leave out spin–orbit coupling."], "structure": {"cell": {"a": 4.624, "c": 12.094}, "sites": [["Y", "2g", 0, 0, 0.308], ["Ir", "1a", 0, 0, 0], ["In", "2e", 0, 0.5, 0.5], ["In", "2h", 0.5, 0.5, 0.3074], ["In", "4i", 0, 0.5, 0.1229]], "relaxed_in": "r²SCAN", "starting_structure": "a calculated one, made by putting other elements into a structure from the Materials Project or the Crystallography Open Database and relaxing it with the learned potential PET-OMat", "slab": {"atoms": 11, "thickness_A": 12.1, "surface_cell": {"a": 4.62, "b": 4.62, "gamma": 90.0}}}, "values": {"mean_surface_energy_J_per_m2": 0.85, "work_function_eV": [3.71, 4.38], "mean_tensile_surface_stress_averaged_over_directions_N_per_m": 1.6, "outer_atoms_move_out_from_slab_middle_A": [{"In": 0.03, "Y": -0.12}, {"In": 0.16}]}, "ground_state": {"method": "r²SCAN", "program": "dft", "energy_above_hull_meV_per_atom": 0, "magnetic_order": "none"}, "run_times": {"this_property": ["The learned potential PET-OMat, first guess at the structure, which DFT may not use (11 atoms): 8 s on 4 vCPUs (AMD EPYC).", "The learned potential PET-OMat, screening and relaxations of candidate slabs, 3 runs (at most 112 atoms): from 34 s (1 face) to 6.0 min (13 faces) on 16 vCPUs, summing to 7.2 min.", "r²SCAN relaxation in a fixed cell, 3 runs (cell with vacuum): from 21 s (11 atoms, 64 k-points, 5 steps) to 4.5 min (55 atoms, 18 k-points, 6 steps) on 16 vCPUs (Intel Xeon), summing to 5.7 min.", "r²SCAN single point, 5 runs: from 20 s (11 atoms, 864 k-points) to 3.4 min (55 atoms, 36 k-points, cell with vacuum) on 16 vCPUs (Intel Xeon), summing to 7.4 min.", "r²SCAN single point (11 atoms, 144 k-points, cell with vacuum): 44 s on 4 vCPUs (Intel Xeon).", "Together these used 5.5 vCPU-hours.", "These runs were for 3 cuts of its faces together."]}}